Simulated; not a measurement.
{"formula": "K2LiPS4", "space_group": "Fddd", "property": "effective masses", "method": {"name": "r²SCAN+rVV10 without spin–orbit coupling or phonons, as the bare bands' conductivity masses, averaged over each edge's carriers at 300 K", "program": "The DFT code and BoltzTraP2 26.3.1", "known_error": "In our tests against HSE06 with spin–orbit coupling, r²SCAN's mean masses were 8% off for the electrons of 12 semiconductors and 13% off for the holes of nine, which were mostly too light."}, "notes": ["A carrier's mass is the harmonic mean over directions.", "The distance to the next band is the least at one k-point, among the states within 0.1 eV of the edge.", "Coordinates of k are in the reciprocal axes of the conventional cell.", "The remaining notes are on the crystal's structure and ground state.", "The gap in r²SCAN+rVV10 is typically 20 to 30% too narrow, by our tests."], "structure": {"origin_choice": 2, "cell": {"a": 5.629, "b": 12.529, "c": 22.929}, "sites": [["K", "16g", 0.125, 0.125, 0.3051], ["Li", "8a", 0.125, 0.125, 0.125], ["P", "8b", 0.125, 0.125, 0.625], ["S", "32h", 0.0829, 0.2787, 0.8239]], "relaxed_in": "r²SCAN+rVV10", "starting_structure": "a calculated one from the Alexandria database"}, "values": {"electron_mass_mₑ": 1.6, "electron_masses_by_direction_mₑ": {"along a": 1.1, "along c": 1.6, "along b": 2.7}, "electron_density_of_states_mass_mₑ": 2.5, "effective_density_of_conduction_states_at_300_K_per_cm3": 9.8e+19, "conduction_bottom_at": "near k = (0.43, 0, 0)", "distance_to_the_next_conduction_band_eV": 0.28, "hole_mass_mₑ": 1.6, "hole_masses_by_direction_mₑ": {"along b": 1.1, "along a": 1.3, "along c": 5.3}, "hole_density_of_states_mass_mₑ": 2.7, "effective_density_of_valence_states_at_300_K_per_cm3": 1.1e+20, "valence_top_at": "Γ", "distance_to_the_next_valence_band_eV": 0.0}, "ground_state": {"method": "r²SCAN+rVV10", "program": "dft", "energy_above_hull_meV_per_atom": 55, "magnetic_order": "none"}, "run_times": {"this_property": ["r²SCAN+rVV10 single point with band energies, 6 runs (16 atoms, 20 k-points): from 7 s (bands at 31 k-points) to 18 s (bands at 246 k-points) on 16 vCPUs (Intel Xeon), summing to 88 s.", "r²SCAN+rVV10 single point with band energies (16 atoms, 20 k-points, bands at 2 k-points): 7 s on 4 vCPUs (Intel Xeon).", "BoltzTraP2, band interpolation and Boltzmann transport (16 atoms, 6 bands, 499 irreducible k-points): 10 s on 4 vCPUs (AMD EPYC).", "Together these used 25 vCPU-minutes."]}}